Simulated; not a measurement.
{"formula": "AgCd2InS4", "space_group": "I-42m", "property": "infrared spectrum", "method": {"name": "r²SCAN+rVV10, from the harmonic vibrations at Γ and the Born charges, with the response to a field in r²SCAN", "program": "dft", "known_error": "In our tests of r²SCAN on 200 measured infrared and Raman lines of 41 crystals, half of the frequencies were within 1.6% and nine in ten within 7%, soft ones worst, but no intensity was compared with a measurement."}, "notes": ["By symmetry, the optical modes are 2A1 + 2B1, seen in Raman spectra alone; 4B2 + 6E, seen in both Raman and infrared spectra; and A2, seen in neither.", "The lines are at their harmonic, transverse frequencies. Stability away from Γ wasn't calculated. Only some are described one by one, mostly the strongest. Intensities are areas, averaged over directions and for a mole of the formula as it's written. A relative one has the largest as 100, and is null where symmetry forbids the line. Brackets give the direction of the field that is absorbed. Only the main shares of the kinetic energy are given. A line with no motion named may still stretch bonds.", "The remaining notes are on the crystal's structure and ground state.", "r²SCAN+rVV10 puts Cu's and Ag's filled d levels too high, so such a compound's gap is typically 0.6 to 1.1 eV too narrow, and can close."], "structure": {"cell": {"a": 5.868, "c": 11.449}, "sites": [["Ag", "2a", 0, 0, 0], ["Cd", "4d", 0, 0.5, 0.25], ["In", "2b", 0, 0, 0.5], ["S", "8i", 0.2444, 0.2444, 0.377]], "relaxed_in": "r²SCAN+rVV10", "starting_structure": "a calculated one from the Alexandria database"}, "values": {"infrared_active_lines": 10, "strongest_line_cm-1": 235, "its_intensity_km_per_mol": 738, "total_intensity_km_per_mol": 2142, "highest_polar_longitudinal_frequency_cm-1": 337, "lines": [{"frequency_cm-1": 39, "symmetry": "E (⊥ c)", "relative_intensity": 0, "raman_active": true, "kinetic_energy": "Ag 49%, Cd 37%"}, {"frequency_cm-1": 127, "symmetry": "E (⊥ c)", "relative_intensity": 3, "raman_active": true, "kinetic_energy": "Cd 49%, Ag 25%, In 20%"}, {"frequency_cm-1": 214, "symmetry": "B2 (∥ c)", "relative_intensity": 65, "raman_active": true, "kinetic_energy": "S 79%, Cd 16%", "motion": "stretches Cd–S"}, {"frequency_cm-1": 235, "symmetry": "E (⊥ c)", "relative_intensity": 100, "raman_active": true, "kinetic_energy": "S 77%", "motion": "stretches Cd–S"}, {"frequency_cm-1": 261, "symmetry": "E (⊥ c)", "relative_intensity": 62, "raman_active": true, "kinetic_energy": "S 84%", "motion": "stretches Cd–S"}, {"frequency_cm-1": 313, "symmetry": "B2 (∥ c)", "relative_intensity": 34, "raman_active": true, "kinetic_energy": "S 86%", "motion": "stretches In–S"}, {"frequency_cm-1": 313, "symmetry": "E (⊥ c)", "relative_intensity": 26, "raman_active": true, "kinetic_energy": "S 86%", "motion": "stretches In–S"}, {"frequency_cm-1": 318, "symmetry": "A1", "relative_intensity": null, "raman_active": true, "kinetic_energy": "S 100%", "motion": "stretches In–S"}], "all_absorbing_lines_cm-1": [39, 53, 74, 127, 144, 214, 235, 261, 313, 313], "their_relative_intensities": [0, 0, 0, 3, 0, 65, 100, 62, 34, 26]}, "ground_state": {"method": "r²SCAN+rVV10", "program": "dft", "energy_above_hull_meV_per_atom": 5, "magnetic_order": "none"}, "notes_on_the_results": {"notes": ["The Born charges, as means over directions and each element's atoms, are 1.09 for Ag, 2.21 for Cd, 2.84 for In and −2.09 for S."]}, "run_times": {"this_property": ["r²SCAN+rVV10 finite-difference Γ-point phonons with their ground state (8 atoms, 147 k-points): 80 s on 16 vCPUs (AMD EPYC).", "r²SCAN DFPT permittivity and Born charges with their ground state, 2 runs (8 atoms): 83 s (147 k-points, 256-point k-mesh for the field's response in a reduced basis) and 5.5 min (432 k-points, 1,176-point k-mesh for the field's response in a reduced basis) on 16 vCPUs (AMD EPYC).", "Together these used 2.2 vCPU-hours."]}}